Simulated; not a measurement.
{"formula": "ScWC2", "space_group": "R-3m", "property": "relaxed structure and formation energy", "method": {"name": "r²SCAN", "program": "our DFT code", "known_error": "On alloys and other crystals with few anions or none in our tests, it missed measured formation enthalpies by 0.05 eV per atom and volumes by 1.5% on average. Its competing phases and elements may have used any of our builds. Put on one zero, their energies agreed within 0.13 meV per atom in nine of ten, but about one magnetic run in fifty ended in another state."}, "notes": ["A learned potential took the relaxation's first steps, and DFT finished it. No distortion of lower symmetry was looked for, except any that an order of spins or orbitals brings, so the crystal may be unstable against one.", "The values with spin–orbit coupling rest on a further run, with no atom moved. All the others leave it out. In our tests on six compounds, our DFT code and VASP differed by 0.01 eV per atom on average in the coupling's effect on the formation energy.", "The hull is built from a list of measured and predicted phases of these elements, in the same method. Most of those were relaxed by a learned potential and then loosely by DFT, which in a few left the potential's cell as it was.", "In our tests the cohesive energies of 22 transition metals missed by 0.4 eV per atom on average, and a compound carries its elements' errors in proportion.", "The states at the Fermi level are averaged over about 0.1 eV.", "The formation energy is relative to hcp Sc (ferromagnetic in r²SCAN, unlike the real metal; the moments lower that metal by about 40 meV per Sc atom), bcc W and graphite."], "values": {"formation_energy_eV_per_atom": -0.476, "energy_above_hull_meV_per_atom": 0, "cohesive_energy_eV_per_atom": 7.28, "band_gap_eV": 0.0, "states_at_fermi_level_per_eV_per_atom": 0.4, "unenhanced_sommerfeld_coefficient_mJ_per_K2_per_mol_of_atoms": 0.95, "density_g_per_cm3": 9.46, "volume_Å3_per_atom": 11.1, "magnetic_order": "none", "formation_energy_with_spin_orbit_eV_per_atom": -0.459, "band_gap_with_spin_orbit_eV": 0.0, "states_at_fermi_level_with_spin_orbit_per_eV_per_atom": 0.41, "dimensions_of_bonding": 3, "is_polar": false, "nearest_neighbours_Å": {"W–C": 2.17, "Sc–C": 2.29}, "neighbours": {"Sc": "6 C at 2.29 Å, 6 Sc at 3.12 Å and 6 W at 3.19 Å [ScC₆ octahedron, angles 86 to 94°]", "W": "6 C at 2.17 Å, 6 W at 3.12 Å and 6 Sc at 3.19 Å [WC₆ octahedron]", "C": "3 W at 2.17 Å and 3 Sc at 2.29 Å"}, "lowest_mixture_of_other_formulas": [{"formula": "Sc5W2C7", "space_group": "Cmmm", "share_of_atoms": 0.7, "formation_energy_eV_per_atom": -0.579, "structure_is_from": "OQMD"}, {"formula": "WC", "space_group": "P-6m2", "share_of_atoms": 0.3, "formation_energy_eV_per_atom": -0.177, "structure_is_from": "the Materials Project"}], "energy_above_that_mixture_meV_per_atom": -18}, "structure": {"cell": {"a": 3.122, "c": 15.78}, "sites": [["Sc", "3a", 0, 0, 0], ["W", "3b", 0, 0, 0.5], ["C", "6c", 0, 0, 0.2438]], "relaxed_in": "r²SCAN", "before_relaxation": {"source": "a calculated one from the Open Quantum Materials Database", "space_group": "R-3m", "cell": {"a": 3.129, "c": 15.822}, "sites": [["Sc", "3a", 0, 0, 0], ["W", "3b", 0, 0, 0.5], ["C", "6c", 0, 0, 0.2442]]}}, "notes_on_the_results": {"notes": ["Through its 6 C, Sc shares edges with 6 Sc and 6 W, and corners with 6 W. Through its 6 C, W shares edges with 6 Sc and 6 W, and corners with 6 Sc.", "Another structure of this formula, one built by analogy with a form of ScCrC₂, in space group P6_3/mmc, lies 19 meV per atom above the crystal.", "The relaxed crystal is itself among the listed phases, one from our own calculations.", "No lower state came from starting with parallel or opposed spins."]}, "run_times": {"relaxation_and_ground_state": ["The learned potential PET-MAD, first guess at the structure, which DFT may not use (4 atoms): 11 s on 4 vCPUs (Intel Xeon).", "Our DFT code, r²SCAN single point, 6 runs: from 5 s (4 atoms, 256 k-points, spin-polarised) to 19 s (8 atoms, 432 k-points, spin-polarised, light settings) on 4 vCPUs (AMD EPYC), summing to 60 s.", "Our DFT code, r²SCAN single point, 2 runs (8 atoms, 432 k-points, spin-polarised, light settings): 7 to 8 s each on 16 vCPUs (AMD EPYC).", "Our DFT code, r²SCAN relaxation (4 atoms, 864 k-points, 5 steps): 12 s on 4 vCPUs (AMD EPYC).", "Our DFT code, r²SCAN relaxation (4 atoms, 5,324 k-points, 5 steps): 11 s on 16 vCPUs (AMD EPYC).", "Our DFT code, r²SCAN single point with band energies (4 atoms, 1,323 k-points, bands at 522 k-points): 8 s on 4 vCPUs (AMD EPYC).", "Our DFT code, r²SCAN single point with density of states (4 atoms, 2,916 k-points): 19 s on 4 vCPUs (AMD EPYC).", "Our DFT code, r²SCAN+SOC single point with density of states (4 atoms, 2,916 k-points): 8 s on 16 vCPUs (AMD EPYC).", "Together these used 16 vCPU-minutes."]}}